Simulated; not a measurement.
{"formula": "GeAs2Se4", "space_group": "R-3m", "property": "band gap under pressure", "method": {"name": "r²SCAN+rVV10, from cells of slightly less and more volume with the shape and atoms relaxed, at 0 K", "program": "dft", "known_error": "In our tests of r²SCAN on nine mostly stiff crystals without moments, the gap's dE/d ln V was on average 1.0 eV from the measured one and its dE/dP 7 meV per GPa, though a soft crystal's error per GPa can be many times that."}, "notes": ["Its molecules, chains or layers are only weakly bound to one another, so the modulus, and any slope per GPa, is rough."], "caution": "The crystal's structure or ground state is in some doubt; see the notes after the results.", "structure": {"cell": {"a": 3.82, "c": 37.696}, "sites": [["Ge", "3a", 0, 0, 0], ["As", "6c", 0, 0, 0.4239], ["Se", "6c", 0, 0, 0.1282], ["Se", "6c", 0, 0, 0.2896]], "relaxed_in": "r²SCAN+rVV10", "starting_structure": "a calculated one, made by putting other elements into a structure from the Materials Project or the Crystallography Open Database and relaxing it with the learned potential PET-OMat"}, "values": {"gap_slope_with_pressure_meV_per_GPa": null, "gap_slope_with_log_volume_eV": null, "least_direct_gap_slope_with_log_volume_eV": 5.31, "hydrostatic_bulk_modulus_GPa": 38.2}, "ground_state": {"method": "r²SCAN+rVV10", "program": "dft", "energy_above_hull_meV_per_atom": 73, "band_gap_eV": 0.62, "magnetic_order": "none"}, "notes_on_the_results": {"notes": ["With 2% less and more volume (steps of 0.02 in ln V), and the shape and atoms relaxed, the pressure changes by +0.87 and −0.66 GPa, which is a bulk modulus of 38.2 GPa. Each 1% of volume changes a by 0.15% and c by 0.70%.", "The r²SCAN+rVV10 gap changes by −66 meV when squeezed and by +40 meV when stretched. Those make no single slope, as the top of the valence bands moves to another k-point when squeezed. The squeezed side alone gives a dE/d ln V of 3.30 eV and the stretched side 2.00, and neither counts as a result.", "The least direct gap changes by −109 meV when squeezed and by +103 meV when stretched, so its dE/d ln V is 5.31 eV and its dE/dP is −139.0 meV per GPa.", "The remaining notes are on the crystal's structure and ground state.", "At its size, the gap in r²SCAN+rVV10 is typically 20 to 40% too narrow, by our tests, and can be under half the real one."]}, "run_times": {"this_property": ["r²SCAN+rVV10 relaxation in a fixed cell, 5 runs (7 atoms, 256 k-points): from 4 s (1 step) to 9 s (4 steps) on 16 vCPUs (AMD EPYC), summing to 36 s.", "r²SCAN+rVV10 single point with band energies, 3 runs (7 atoms, 128 k-points, bands at 21 k-points): 4 to 5 s each on 4 vCPUs (AMD EPYC), summing to 13 s.", "Together these used 10 vCPU-minutes."]}}